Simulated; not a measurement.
{"formula": "Cs2KSb2Cl9", "space_group": "P-3m1", "property": "spin–orbit splittings at the band edges", "method": {"name": "r²SCAN with spin–orbit coupling", "program": "dft", "known_error": "In our tests on 11 semiconductors with no atom heavier than tellurium, r²SCAN's split-off energies were typically 5% under the measured ones (in Carrier and Wei, arXiv:cond-mat/0403409), while its gaps are usually too narrow, and its spin splittings have had only one test against measurement (Sakano et al., arXiv:1205.3005)."}, "notes": ["The bands, and so the gap, were made self-consistent with spin–orbit coupling, with no atom moved.", "The crystal has an inversion, which with time reversal keeps every level twofold, so no band's spins are split.", "The remaining notes are on the crystal's structure and ground state.", "The gap of a halide in r²SCAN+rVV10 is typically 25 to 35% too narrow, by our tests.", "With spin–orbit coupling a gap in r²SCAN+rVV10 is usually too narrow, so it needn't be nearer the real one than the gap without."], "values": {"r²SCAN_gap_without_the_coupling_eV": 2.48, "r²SCAN_gap_with_the_coupling_eV": 2.21, "valence_top_at": "Γ", "conduction_bottom_at": "A", "valence_spin_splitting_meV": 0, "valence_spin_splitting_coefficient_α_eV_Å": 0, "conduction_spin_splitting_meV": 0, "conduction_spin_splitting_coefficient_α_eV_Å": 0}, "structure": {"cell": {"a": 7.417, "c": 9.251}, "sites": [["Cs", "2d", "1/3", "2/3", 0.3332], ["K", "1a", 0, 0, 0], ["Sb", "2d", "1/3", "2/3", 0.8097], ["Cl", "3e", 0.5, 0, 0], ["Cl", "6i", 0.1685, 0.8315, 0.6637]], "relaxed_in": "r²SCAN+rVV10", "starting_structure": "a calculated one, made by putting other elements into a structure from the Materials Project or the Crystallography Open Database and relaxing it with the learned potential PET-OMat"}, "ground_state": {"method": "r²SCAN+rVV10", "program": "dft", "energy_above_hull_meV_per_atom": 22, "magnetic_order": "none"}, "notes_on_the_results": {"notes": ["Without the coupling, neither edge is a threefold level that lies clear of the other bands, so no split-off energy is given."]}, "run_times": {"this_property": ["r²SCAN single point, 2 runs (14 atoms): 11 s (18 k-points) and 17 s (100 k-points) on 4 vCPUs (Intel Xeon).", "r²SCAN single point with band energies, 2 runs (14 atoms, 18 k-points): 10 s (bands at 14 k-points) and 11 s (bands at 24 k-points) on 4 vCPUs (Intel Xeon).", "r²SCAN+SOC single point with band energies (14 atoms, 18 k-points, with a search for the band edges over many further k-points): 15 s on 16 vCPUs (Intel Xeon).", "Together these used 7.3 vCPU-minutes."]}}